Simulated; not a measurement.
{"series": "A free film of a compound in the phase antipolar orthorhombic (Pbca) with (100) faces, 6 layers of cations thick, at its crystal's own lattice, bare", "what_changes": "the compound", "about": "These values are gathered from the members' own records, and the series may have further members that aren't given here. A pair of members is compared in the methods that have both. The methods disagree on it if two put it in opposite orders, each by more than any stated margin, and it's otherwise too close to tell if one is within that margin. Signs are counted likewise. A percentage is null where the mean size is within the margin. Agreement between methods doesn't show that they're right.", "quantities": [{"quantity": "the mean surface energy of its two faces, in J/m²", "methods_and_checks": ["Single points, in VASP unless another code is named, on r²SCAN+rVV10 structures that the learned potential PET-MAD searched, at 0 K with static nuclei. One-shot HSE06 is HSE06's energy and levels on r²SCAN+rVV10's orbitals, without self-consistency. r²SCAN+rVV10's bare surface energies, as means over Wulff shapes, against 17 measured on oxides, nearly all by calorimetry on powders: 28% off on average (our mark is 25%), and 7 are too large in size; the changes between them are 79% off (mark 50%), and 37 of 49 go the right way. This missed our marks. The measurements disagree too: monoclinic ZrO2 has 3.45 J/m² by its heat of solution (Radha et al., 2009), and 1.93 by that of adsorbing water (Drazin and Castro, 2015). r²SCAN+rVV10's shifts of the outer atoms, against 18 from diffraction on TiO2, Al2O3, MgO and ZnO: 64% off on average (our mark is 40%), and 12 are too large in size; 16 of 18 have the right sign. This missed our marks. A search with twice the effort, from another seed, found a lower form, by over 0.02 J/m², in 0 of 40 bare films that keep their phase. The largest gain was 0.00 J/m², or 0% of their mean surface energy. The records give the forms so found, but a film with no such start may have missed as much."], "members": [{"member": "HfO2", "note": "A film that we count as having left this phase is 0.37 J/m² lower in r²SCAN+rVV10. Any faces with which it leaves its phase are passed over, so its faces needn't be those that it has at other thicknesses.", "r²SCAN+rVV10": 2.371, "r²SCAN": 2.112, "PBEsol": 1.949, "LDA": 2.168, "one-shot HSE06": 1.958, "HSE06": 1.951}, {"member": "ZrO2", "note": "A film that we count as having left this phase is 0.33 J/m² lower in r²SCAN+rVV10. Any faces with which it leaves its phase are passed over, so its faces needn't be those that it has at other thicknesses.", "r²SCAN+rVV10": 2.118, "r²SCAN": 1.878, "PBEsol": 1.726, "LDA": 1.949, "one-shot HSE06": 1.755, "HSE06": 1.752}, {"member": "Hf0.5Zr0.5O2", "note": "A film that we count as having left this phase is 0.36 J/m² lower in r²SCAN+rVV10. Any faces with which it leaves its phase are passed over, so its faces needn't be those that it has at other thicknesses.", "r²SCAN+rVV10": 2.234, "r²SCAN": 1.985, "PBEsol": 1.83, "LDA": 2.051, "one-shot HSE06": 1.848, "HSE06": 1.843}], "agreement": {"margin": 0.02, "all methods": {"on_each_member's_sign": {"agree": 3, "disagree": 0}, "on_each_pair's_order": {"agree": 3, "disagree": 0}}, "r²SCAN against r²SCAN+rVV10": {"on_each_member's_sign": {"agree": 3, "disagree": 0}, "on_each_pair's_order": {"agree": 3, "disagree": 0}, "mean_difference": -0.249, "mean_absolute_difference_as_percent_of_the_mean_size": 11.1, "mean_absolute_difference_in_changes_between_members_as_percent_of_their_mean_size": 7.5}, "PBEsol against r²SCAN+rVV10": {"on_each_member's_sign": {"agree": 3, "disagree": 0}, "on_each_pair's_order": {"agree": 3, "disagree": 0}, "mean_difference": -0.406, "mean_absolute_difference_as_percent_of_the_mean_size": 18.1, "mean_absolute_difference_in_changes_between_members_as_percent_of_their_mean_size": 11.9}, "LDA against r²SCAN+rVV10": {"on_each_member's_sign": {"agree": 3, "disagree": 0}, "on_each_pair's_order": {"agree": 3, "disagree": 0}, "mean_difference": -0.185, "mean_absolute_difference_as_percent_of_the_mean_size": 8.3, "mean_absolute_difference_in_changes_between_members_as_percent_of_their_mean_size": 13.4}, "one-shot HSE06 against r²SCAN+rVV10": {"on_each_member's_sign": {"agree": 3, "disagree": 0}, "on_each_pair's_order": {"agree": 3, "disagree": 0}, "mean_difference": -0.387, "mean_absolute_difference_as_percent_of_the_mean_size": 17.3, "mean_absolute_difference_in_changes_between_members_as_percent_of_their_mean_size": 19.8}, "HSE06 against r²SCAN+rVV10": {"on_each_member's_sign": {"agree": 3, "disagree": 0}, "on_each_pair's_order": {"agree": 3, "disagree": 0}, "mean_difference": -0.392, "mean_absolute_difference_as_percent_of_the_mean_size": 17.5, "mean_absolute_difference_in_changes_between_members_as_percent_of_their_mean_size": 21.3}}}, {"quantity": "the film's energy over the compound's usual crystal, in meV per cation", "methods_and_checks": ["Single points, in VASP unless another code is named, on r²SCAN+rVV10 structures that the learned potential PET-MAD searched, at 0 K with static nuclei. One-shot HSE06 is HSE06's energy and levels on r²SCAN+rVV10's orbitals, without self-consistency. r²SCAN+rVV10's bare surface energies, as means over Wulff shapes, against 17 measured on oxides, nearly all by calorimetry on powders: 28% off on average (our mark is 25%), and 7 are too large in size; the changes between them are 79% off (mark 50%), and 37 of 49 go the right way. This missed our marks. The measurements disagree too: monoclinic ZrO2 has 3.45 J/m² by its heat of solution (Radha et al., 2009), and 1.93 by that of adsorbing water (Drazin and Castro, 2015). r²SCAN+rVV10's shifts of the outer atoms, against 18 from diffraction on TiO2, Al2O3, MgO and ZnO: 64% off on average (our mark is 40%), and 12 are too large in size; 16 of 18 have the right sign. This missed our marks. A search with twice the effort, from another seed, found a lower form, by over 0.02 J/m², in 0 of 40 bare films that keep their phase. The largest gain was 0.00 J/m², or 0% of their mean surface energy. The records give the forms so found, but a film with no such start may have missed as much."], "members": [{"member": "HfO2", "note": "A film that we count as having left this phase is 0.37 J/m² lower in r²SCAN+rVV10. Any faces with which it leaves its phase are passed over, so its faces needn't be those that it has at other thicknesses.", "r²SCAN+rVV10": 672.4, "r²SCAN": 621.8, "PBEsol": 575.3, "LDA": 622.0, "one-shot HSE06": 592.4, "HSE06": 591.5}, {"member": "ZrO2", "note": "A film that we count as having left this phase is 0.33 J/m² lower in r²SCAN+rVV10. Any faces with which it leaves its phase are passed over, so its faces needn't be those that it has at other thicknesses.", "r²SCAN+rVV10": 610.7, "r²SCAN": 562.6, "PBEsol": 521.5, "LDA": 569.0, "one-shot HSE06": 543.1, "HSE06": 542.8}, {"member": "Hf0.5Zr0.5O2", "note": "A film that we count as having left this phase is 0.36 J/m² lower in r²SCAN+rVV10. Any faces with which it leaves its phase are passed over, so its faces needn't be those that it has at other thicknesses.", "r²SCAN+rVV10": 638.0, "r²SCAN": 588.6, "PBEsol": 545.7, "LDA": 592.8, "one-shot HSE06": 564.7, "HSE06": 563.9}], "agreement": {"margin": 3.0, "all methods": {"on_each_member's_sign": {"agree": 3, "disagree": 0}, "on_each_pair's_order": {"agree": 3, "disagree": 0}}, "r²SCAN against r²SCAN+rVV10": {"on_each_member's_sign": {"agree": 3, "disagree": 0}, "on_each_pair's_order": {"agree": 3, "disagree": 0}, "mean_difference": -49.4, "mean_absolute_difference_as_percent_of_the_mean_size": 7.7, "mean_absolute_difference_in_changes_between_members_as_percent_of_their_mean_size": 4.1}, "PBEsol against r²SCAN+rVV10": {"on_each_member's_sign": {"agree": 3, "disagree": 0}, "on_each_pair's_order": {"agree": 3, "disagree": 0}, "mean_difference": -92.9, "mean_absolute_difference_as_percent_of_the_mean_size": 14.5, "mean_absolute_difference_in_changes_between_members_as_percent_of_their_mean_size": 12.8}, "LDA against r²SCAN+rVV10": {"on_each_member's_sign": {"agree": 3, "disagree": 0}, "on_each_pair's_order": {"agree": 3, "disagree": 0}, "mean_difference": -45.8, "mean_absolute_difference_as_percent_of_the_mean_size": 7.1, "mean_absolute_difference_in_changes_between_members_as_percent_of_their_mean_size": 14.1}, "one-shot HSE06 against r²SCAN+rVV10": {"on_each_member's_sign": {"agree": 3, "disagree": 0}, "on_each_pair's_order": {"agree": 3, "disagree": 0}, "mean_difference": -73.6, "mean_absolute_difference_as_percent_of_the_mean_size": 11.5, "mean_absolute_difference_in_changes_between_members_as_percent_of_their_mean_size": 20.1}, "HSE06 against r²SCAN+rVV10": {"on_each_member's_sign": {"agree": 3, "disagree": 0}, "on_each_pair's_order": {"agree": 3, "disagree": 0}, "mean_difference": -74.3, "mean_absolute_difference_as_percent_of_the_mean_size": 11.6, "mean_absolute_difference_in_changes_between_members_as_percent_of_their_mean_size": 21.1}}}, {"quantity": "the film's gap, in eV", "methods_and_checks": ["Single points, in VASP unless another code is named, on r²SCAN+rVV10 structures that the learned potential PET-MAD searched, at 0 K with static nuclei. One-shot HSE06 is HSE06's energy and levels on r²SCAN+rVV10's orbitals, without self-consistency. The crystals' ionisation energies in HSE06, one-shot or self-consistent, against 9 from photoemission on oxides and GaN: 7% off on average (our mark is 10%), and 3 are too large in size; the changes between them are 71% off (mark 50%), and 24 of 27 go the right way. This missed our marks. A search with twice the effort, from another seed, found a lower form, by over 0.02 J/m², in 0 of 40 bare films that keep their phase. The largest gain was 0.00 J/m², or 0% of their mean surface energy. The records give the forms so found, but a film with no such start may have missed as much. One-shot gaps are wider than self-consistent ones by 10% in TiO2, 32% in CeO2, and within 5% of them in our other compounds that had both."], "members": [{"member": "HfO2", "note": "A film that we count as having left this phase is 0.37 J/m² lower in r²SCAN+rVV10. Any faces with which it leaves its phase are passed over, so its faces needn't be those that it has at other thicknesses.", "r²SCAN+rVV10": 4.32, "one-shot HSE06": 5.5, "HSE06": 5.39}, {"member": "ZrO2", "note": "A film that we count as having left this phase is 0.33 J/m² lower in r²SCAN+rVV10. Any faces with which it leaves its phase are passed over, so its faces needn't be those that it has at other thicknesses.", "r²SCAN+rVV10": 4.08, "one-shot HSE06": 5.27, "HSE06": 5.17}, {"member": "Hf0.5Zr0.5O2", "note": "A film that we count as having left this phase is 0.36 J/m² lower in r²SCAN+rVV10. Any faces with which it leaves its phase are passed over, so its faces needn't be those that it has at other thicknesses.", "r²SCAN+rVV10": 4.14, "one-shot HSE06": 5.35, "HSE06": 5.24}], "agreement": {"margin": 0.05, "all methods": {"on_each_member's_sign": {"agree": 3, "disagree": 0}, "on_each_pair's_order": {"agree": 3, "disagree": 0}}, "one-shot HSE06 against r²SCAN+rVV10": {"on_each_member's_sign": {"agree": 3, "disagree": 0}, "on_each_pair's_order": {"agree": 3, "disagree": 0}, "mean_difference": 1.19, "mean_absolute_difference_as_percent_of_the_mean_size": 28.5, "mean_absolute_difference_in_changes_between_members_as_percent_of_their_mean_size": 12.5}, "HSE06 against r²SCAN+rVV10": {"on_each_member's_sign": {"agree": 3, "disagree": 0}, "on_each_pair's_order": {"agree": 3, "disagree": 0}, "mean_difference": 1.09, "mean_absolute_difference_as_percent_of_the_mean_size": 26.0, "mean_absolute_difference_in_changes_between_members_as_percent_of_their_mean_size": 12.5}}}, {"quantity": "the crystal's ionisation energy through the film's faces, as their mean, in eV", "methods_and_checks": ["Single points, in VASP unless another code is named, on r²SCAN+rVV10 structures that the learned potential PET-MAD searched, at 0 K with static nuclei. One-shot HSE06 is HSE06's energy and levels on r²SCAN+rVV10's orbitals, without self-consistency. The crystals' ionisation energies in HSE06, one-shot or self-consistent, against 9 from photoemission on oxides and GaN: 7% off on average (our mark is 10%), and 3 are too large in size; the changes between them are 71% off (mark 50%), and 24 of 27 go the right way. This missed our marks. A search with twice the effort, from another seed, found a lower form, by over 0.02 J/m², in 0 of 40 bare films that keep their phase. The largest gain was 0.00 J/m², or 0% of their mean surface energy. The records give the forms so found, but a film with no such start may have missed as much. One-shot gaps are wider than self-consistent ones by 10% in TiO2, 32% in CeO2, and within 5% of them in our other compounds that had both."], "members": [{"member": "HfO2", "note": "A film that we count as having left this phase is 0.37 J/m² lower in r²SCAN+rVV10. Any faces with which it leaves its phase are passed over, so its faces needn't be those that it has at other thicknesses.", "r²SCAN+rVV10": 7.98, "one-shot HSE06": 8.74, "HSE06": 8.73}, {"member": "ZrO2", "note": "A film that we count as having left this phase is 0.33 J/m² lower in r²SCAN+rVV10. Any faces with which it leaves its phase are passed over, so its faces needn't be those that it has at other thicknesses.", "r²SCAN+rVV10": 7.77, "one-shot HSE06": 8.52, "HSE06": 8.53}, {"member": "Hf0.5Zr0.5O2", "note": "A film that we count as having left this phase is 0.36 J/m² lower in r²SCAN+rVV10. Any faces with which it leaves its phase are passed over, so its faces needn't be those that it has at other thicknesses.", "r²SCAN+rVV10": 7.84, "one-shot HSE06": 8.6, "HSE06": 8.59}], "agreement": {"margin": 0.05, "all methods": {"on_each_member's_sign": {"agree": 3, "disagree": 0}, "on_each_pair's_order": {"agree": 3, "disagree": 0}}, "one-shot HSE06 against r²SCAN+rVV10": {"on_each_member's_sign": {"agree": 3, "disagree": 0}, "on_each_pair's_order": {"agree": 3, "disagree": 0}, "mean_difference": 0.757, "mean_absolute_difference_as_percent_of_the_mean_size": 9.6, "mean_absolute_difference_in_changes_between_members_as_percent_of_their_mean_size": 4.8}, "HSE06 against r²SCAN+rVV10": {"on_each_member's_sign": {"agree": 3, "disagree": 0}, "on_each_pair's_order": {"agree": 3, "disagree": 0}, "mean_difference": 0.753, "mean_absolute_difference_as_percent_of_the_mean_size": 9.6, "mean_absolute_difference_in_changes_between_members_as_percent_of_their_mean_size": 4.8}}}, {"quantity": "the mean surface stress, in N/m", "methods_and_checks": ["Single points, in VASP unless another code is named, on r²SCAN+rVV10 structures that the learned potential PET-MAD searched, at 0 K with static nuclei. One-shot HSE06 is HSE06's energy and levels on r²SCAN+rVV10's orbitals, without self-consistency. It hasn't been checked against measurements. A search with twice the effort, from another seed, found a lower form, by over 0.02 J/m², in 0 of 40 bare films that keep their phase. The largest gain was 0.00 J/m², or 0% of their mean surface energy. The records give the forms so found, but a film with no such start may have missed as much."], "members": [{"member": "HfO2", "note": "A film that we count as having left this phase is 0.37 J/m² lower in r²SCAN+rVV10. Any faces with which it leaves its phase are passed over, so its faces needn't be those that it has at other thicknesses.", "r²SCAN+rVV10": -0.75}, {"member": "ZrO2", "note": "A film that we count as having left this phase is 0.33 J/m² lower in r²SCAN+rVV10. Any faces with which it leaves its phase are passed over, so its faces needn't be those that it has at other thicknesses.", "r²SCAN+rVV10": -0.86}, {"member": "Hf0.5Zr0.5O2", "note": "A film that we count as having left this phase is 0.36 J/m² lower in r²SCAN+rVV10. Any faces with which it leaves its phase are passed over, so its faces needn't be those that it has at other thicknesses.", "r²SCAN+rVV10": -0.83}]}]}